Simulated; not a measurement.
{"formula": "CeUCl6", "space_group": "P-6", "property": "magnetic ordering temperature, exchange couplings and magnons", "method": {"name": "r²SCAN+U (U = 1 eV on Ce and 1 eV on uranium) fit to collinear orders' energies, with a classical Monte Carlo", "program": "The DFT code and UppASD 6.0.2", "known_error": "Our tests had too few crystals with such spins to give its error."}, "notes": ["These values belong to the calculated collinear order, which may well not be the real one, and another order would have others.", "Because of the f moments of Ce and U, none of the figures below is given as a value.", "The couplings are from the energies of collinear orders, with the relaxed crystal held. 21 runs were made, in cells of up to 32 atoms. The k-meshes have 24 to 112 points. The order's distortion, which is averaged out of the structure, is left out of these runs too. It lowers the calculated order, so the model can understate that order's stability and its ordering temperature.", "The Curie–Weiss temperature is much rougher than an ordering temperature, and can have the wrong sign where couplings compete.", "With a U the couplings and magnons may still be too strong. Classical spins order too low, which can hide that in the temperature.", "The remaining notes are on the crystal's structure and ground state.", "The ground state's moments on uranium are the spins alone, without the orbital moments that spin–orbit coupling brings. The real moments on uranium, and their order, may be quite different, or they may vanish.", "In our tests on UO₂, CeO₂ and CeF₃, the gap in r²SCAN+U was about 1 to 3 eV too narrow (against the measured gaps in Chen and Kaltsoyannis, J. Phys. Chem. C 126, 11426, 2022; Lukens et al., Chemical Science, 2023; and Itoh et al., Journal of Luminescence, 2009).", "With spin–orbit coupling a gap in r²SCAN+U is usually too narrow, so it needn't be nearer the real one than the gap without.", "r²SCAN+U can choose the wrong magnetic order, or give one to a crystal that really has none."], "caution": "Some of these results are doubtful; see the notes after them.", "values": {"neel_temperature_K": null}, "structure": {"cell": {"a": 7.52, "c": 4.321}, "sites": [["Ce", "1a", 0, 0, 0], ["U", "1d", "1/3", "2/3", 0.5], ["Cl", "3j", 0.056, 0.4197, 0], ["Cl", "3k", 0.2763, 0.2472, 0.5]], "relaxed_in": "r²SCAN+U (U = 1 eV on Ce and 1 eV on uranium)", "starting_structure": "a calculated one from the Open Quantum Materials Database"}, "ground_state": {"method": "r²SCAN+U", "program": "dft", "energy_above_hull_meV_per_atom": 0, "magnetic_order": "antiferromagnetic"}, "notes_on_the_results": {"notes": ["They are fitted to E = −Σ J e·e over pairs of unit vectors, so a positive J favours parallel spins. There are 7 couplings, out to 8.6 Å, which take in those of longer bonds. Of the couplings, 2 are too small to tell from none, and taken as none. The fit has no separate term for one bond within that reach, at 8.64 Å, so its coupling is either missing or taken in by others. The model lacks a coupling between spins two steps apart along a row of neighbours, at 8.6 Å. The fit misses the energies by 0.07 meV per spin, where those energies span 2.4 meV per spin. So large a misfit could hide weak couplings that matter, so the results are rough. The spins are Ce 1.0 and U 3.0 μB, by the orders' net moments. Spin–orbit coupling is left out, and the functional describes the f moments of Ce and U badly, so what follows may be far from the truth. One of the orders lies 2.1 meV per spin below the calculated order.", "The chief couplings in meV, each with the first atom's number of such neighbours and how their spins lie: Ce–Ce −0.22 (2 at 4.32 Å, parallel), +0.14 (2 at 8.64 Å, parallel); U–U −1.39 (2 at 4.32 Å, parallel), +0.07 (6 at 7.52 Å, 67% opposed); Ce–U +0.25 (6 at 4.85 Å, 67% opposed).", "All of one atom's couplings add up to: Ce −0.68, U −3.43 meV. In such a sum each counts as positive where it favours this order. In the model, parallel spins lie 1.2 meV per spin below this order, with the structure held.", "Cooled in UppASD, the model ends in a spiral or canted state, 2.1 meV per spin below this order. In that state the U–U pairs at 4.32 Å that are parallel in this order have a mean cosine of −0.87, and the Ce–U pairs at 4.85 Å that are opposed in this order have a mean cosine of +0.26.", "In a classical Monte Carlo (UppASD) the cooled state orders at 5.3 K, against 12 K in mean field. That state isn't the collinear order that was calculated. The Curie–Weiss temperature is −4.7 K for these classical spins.", "With the same couplings, quantum spins that all had one S would have mean-field and Curie–Weiss temperatures (S + 1)/S times as large as these classical ones. But the model's moments differ in size, and if the real spins do too, no such factor holds.", "The remaining notes are on the crystal's structure and ground state.", "An order of the f orbitals strains the crystal by up to 0.4% and shifts atoms by up to 0.02 Å, which is averaged out in the structure that is given."]}, "run_times": {"this_property": ["r²SCAN+U single point, 18 runs (spin-polarised): from 46 s (16 atoms, 48 k-points) to 6.7 min (32 atoms, 32 k-points) on 16 vCPUs, summing to 47 min.", "r²SCAN+U single point, 3 runs (spin-polarised): from 2.1 min (8 atoms, 112 k-points) to 5.0 min (16 atoms, 4×4×4 k-mesh) on 4 vCPUs (AMD EPYC), summing to 9.4 min.", "UppASD, classical Heisenberg Monte Carlo temperature scan with the model's ground state (4 spins and 24 couplings per cell, supercells of some thousands of spins): 20 s on 16 vCPUs (AMD EPYC).", "Together these used 13 vCPU-hours."]}}